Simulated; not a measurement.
{"series": "abstraction by a radical, as the face changes (reaction: H(g) + Br* → HBr(g); crystal: Ge; cover of the other sites: Br; at a surface Ge atom)", "what_changes": "the face", "about": "These values are gathered from the members' own records, and the series may have further members that aren't given here. A pair of members is compared in the methods that have both. The methods disagree on it if two put it in opposite orders, each by more than any stated margin, and it's otherwise too close to tell if one is within that margin. Signs are counted likewise. A percentage is null where the mean size is within the margin. Agreement between methods doesn't show that they're right.", "quantities": [{"quantity": "the largest rise on the whole way from the reactants to the products, any desorption included, in eV", "methods_and_checks": ["Plane-wave PAW DFT on slabs in the DFT code, with no zero-point terms. A learned potential proposed the structures, r²SCAN+rVV10 converged them, and any other method is a single point on those. This sort of step missed our check against measurements. Against 3 measured activation energies for an H atom to take hydrogen from silicon or diamond, with zero-point terms added and the lowest of our mechanisms for each, r²SCAN+rVV10 was off by 0.15 eV on average (131% of their mean size), and too low in each. Most of that error is diamond's, as silicon has almost no barrier. RPBE has no dispersion term, so can put a state that dispersion binds, as it does a large adsorbed molecule, far too high. The methods' agreement is therefore also counted without it. A value “on a cluster” is a hybrid's on the slab, corrected to the named method on a cluster that is cut from it, and so isn't independent of that hybrid's."], "members": [{"member": "(001)-2×1", "note": "No saddle was found.", "r²SCAN+rVV10": 0.32, "CCSD(T) on a cluster": 0.32, "HSE06-D3(BJ)": 0.38, "rev-vdW-DF2": 0.34, "RPBE": 0.09, "ωB97M-V on a cluster": 0.34}, {"member": "(111)", "note": "No saddle was found.", "r²SCAN+rVV10": 0.36, "CCSD(T) on a cluster": 0.36, "HSE06-D3(BJ)": 0.42, "rev-vdW-DF2": 0.36, "RPBE": 0.07, "ωB97M-V on a cluster": 0.38}], "agreement": {"margin": 0.03, "all methods but CCSD(T) on a cluster and RPBE and ωB97M-V on a cluster": {"on_each_member's_sign": {"agree": 2, "disagree": 0}, "on_each_pair's_order": {"agree": 0, "disagree": 0, "too_close_to_tell": 1}}, "all methods": {"on_each_member's_sign": {"agree": 2, "disagree": 0}, "on_each_pair's_order": {"agree": 0, "disagree": 0, "too_close_to_tell": 1}}, "HSE06-D3(BJ) against r²SCAN+rVV10": {"on_each_member's_sign": {"agree": 2, "disagree": 0}, "on_each_pair's_order": {"agree": 1, "disagree": 0}, "mean_difference": 0.06, "mean_absolute_difference_as_percent_of_the_mean_size": 17.6, "mean_absolute_difference_in_changes_between_members_as_percent_of_their_mean_size": 0.0}, "rev-vdW-DF2 against r²SCAN+rVV10": {"on_each_member's_sign": {"agree": 2, "disagree": 0}, "on_each_pair's_order": {"agree": 0, "disagree": 0, "too_close_to_tell": 1}, "mean_difference": 0.01, "mean_absolute_difference_as_percent_of_the_mean_size": 2.9, "mean_absolute_difference_in_changes_between_members_as_percent_of_their_mean_size": 50.0}, "CCSD(T) on a cluster against r²SCAN+rVV10": {"on_each_member's_sign": {"agree": 2, "disagree": 0}, "on_each_pair's_order": {"agree": 1, "disagree": 0}, "mean_difference": 0.0, "mean_absolute_difference_as_percent_of_the_mean_size": 0.0, "mean_absolute_difference_in_changes_between_members_as_percent_of_their_mean_size": 0.0}, "RPBE against r²SCAN+rVV10": {"on_each_member's_sign": {"agree": 2, "disagree": 0}, "on_each_pair's_order": {"agree": 0, "disagree": 0, "too_close_to_tell": 1}, "mean_difference": -0.26, "mean_absolute_difference_as_percent_of_the_mean_size": 76.5, "mean_absolute_difference_in_changes_between_members_as_percent_of_their_mean_size": 150.0}, "ωB97M-V on a cluster against r²SCAN+rVV10": {"on_each_member's_sign": {"agree": 2, "disagree": 0}, "on_each_pair's_order": {"agree": 1, "disagree": 0}, "mean_difference": 0.02, "mean_absolute_difference_as_percent_of_the_mean_size": 5.9, "mean_absolute_difference_in_changes_between_members_as_percent_of_their_mean_size": 0.0}}}, {"quantity": "the adsorption energy, in eV", "methods_and_checks": ["Plane-wave PAW DFT on slabs in the DFT code, with no zero-point terms. A learned potential proposed the structures, r²SCAN+rVV10 converged them, and any other method is a single point on those. This sort of step missed our check against measurements. Against 3 measured activation energies for an H atom to take hydrogen from silicon or diamond, with zero-point terms added and the lowest of our mechanisms for each, r²SCAN+rVV10 was off by 0.15 eV on average (131% of their mean size), and too low in each. Most of that error is diamond's, as silicon has almost no barrier. RPBE has no dispersion term, so can put a state that dispersion binds, as it does a large adsorbed molecule, far too high. The methods' agreement is therefore also counted without it. A value “on a cluster” is a hybrid's on the slab, corrected to the named method on a cluster that is cut from it, and so isn't independent of that hybrid's."], "members": [{"member": "(001)-2×1", "r²SCAN+rVV10": -0.1, "CCSD(T) on a cluster": -0.03, "HSE06-D3(BJ)": -0.03, "rev-vdW-DF2": -0.09, "RPBE": 0.09, "ωB97M-V on a cluster": 0.01}, {"member": "(111)", "r²SCAN+rVV10": -0.08, "CCSD(T) on a cluster": -0.01, "HSE06-D3(BJ)": -0.02, "rev-vdW-DF2": -0.08, "RPBE": 0.07, "ωB97M-V on a cluster": 0.03}], "agreement": {"margin": 0.03, "all methods but CCSD(T) on a cluster and RPBE and ωB97M-V on a cluster": {"on_each_member's_sign": {"agree": 0, "disagree": 0, "too_close_to_tell": 2}, "on_each_pair's_order": {"agree": 0, "disagree": 0, "too_close_to_tell": 1}}, "all methods": {"on_each_member's_sign": {"agree": 0, "disagree": 2}, "on_each_pair's_order": {"agree": 0, "disagree": 0, "too_close_to_tell": 1}}, "HSE06-D3(BJ) against r²SCAN+rVV10": {"on_each_member's_sign": {"agree": 0, "disagree": 0, "too_close_to_tell": 2}, "on_each_pair's_order": {"agree": 0, "disagree": 0, "too_close_to_tell": 1}, "mean_difference": 0.065, "mean_absolute_difference_as_percent_of_the_mean_size": 72.2, "mean_absolute_difference_in_changes_between_members_as_percent_of_their_mean_size": null}, "rev-vdW-DF2 against r²SCAN+rVV10": {"on_each_member's_sign": {"agree": 2, "disagree": 0}, "on_each_pair's_order": {"agree": 0, "disagree": 0, "too_close_to_tell": 1}, "mean_difference": 0.005, "mean_absolute_difference_as_percent_of_the_mean_size": 5.6, "mean_absolute_difference_in_changes_between_members_as_percent_of_their_mean_size": null}, "CCSD(T) on a cluster against r²SCAN+rVV10": {"on_each_member's_sign": {"agree": 0, "disagree": 0, "too_close_to_tell": 2}, "on_each_pair's_order": {"agree": 0, "disagree": 0, "too_close_to_tell": 1}, "mean_difference": 0.07, "mean_absolute_difference_as_percent_of_the_mean_size": 77.8, "mean_absolute_difference_in_changes_between_members_as_percent_of_their_mean_size": null}, "RPBE against r²SCAN+rVV10": {"on_each_member's_sign": {"agree": 0, "disagree": 2}, "on_each_pair's_order": {"agree": 0, "disagree": 0, "too_close_to_tell": 1}, "mean_difference": 0.17, "mean_absolute_difference_as_percent_of_the_mean_size": 188.9, "mean_absolute_difference_in_changes_between_members_as_percent_of_their_mean_size": null}, "ωB97M-V on a cluster against r²SCAN+rVV10": {"on_each_member's_sign": {"agree": 0, "disagree": 0, "too_close_to_tell": 2}, "on_each_pair's_order": {"agree": 0, "disagree": 0, "too_close_to_tell": 1}, "mean_difference": 0.11, "mean_absolute_difference_as_percent_of_the_mean_size": 122.2, "mean_absolute_difference_in_changes_between_members_as_percent_of_their_mean_size": null}}}, {"quantity": "the reaction energy, in eV", "methods_and_checks": ["Plane-wave PAW DFT on slabs in the DFT code, with no zero-point terms. A learned potential proposed the structures, r²SCAN+rVV10 converged them, and any other method is a single point on those. This sort of step missed our check against measurements. Against 3 measured activation energies for an H atom to take hydrogen from silicon or diamond, with zero-point terms added and the lowest of our mechanisms for each, r²SCAN+rVV10 was off by 0.15 eV on average (131% of their mean size), and too low in each. Most of that error is diamond's, as silicon has almost no barrier. RPBE has no dispersion term, so can put a state that dispersion binds, as it does a large adsorbed molecule, far too high. The methods' agreement is therefore also counted without it. A value “on a cluster” is a hybrid's on the slab, corrected to the named method on a cluster that is cut from it, and so isn't independent of that hybrid's."], "members": [{"member": "(001)-2×1", "r²SCAN+rVV10": -0.75, "CCSD(T) on a cluster": -0.7, "HSE06-D3(BJ)": -0.62, "rev-vdW-DF2": -0.95, "RPBE": -1.22, "ωB97M-V on a cluster": -0.72}, {"member": "(111)", "r²SCAN+rVV10": -0.78, "CCSD(T) on a cluster": -0.72, "HSE06-D3(BJ)": -0.65, "rev-vdW-DF2": -0.99, "RPBE": -1.34, "ωB97M-V on a cluster": -0.74}], "agreement": {"margin": 0.03, "all methods but CCSD(T) on a cluster and RPBE and ωB97M-V on a cluster": {"on_each_member's_sign": {"agree": 2, "disagree": 0}, "on_each_pair's_order": {"agree": 0, "disagree": 0, "too_close_to_tell": 1}}, "all methods": {"on_each_member's_sign": {"agree": 2, "disagree": 0}, "on_each_pair's_order": {"agree": 0, "disagree": 0, "too_close_to_tell": 1}}, "HSE06-D3(BJ) against r²SCAN+rVV10": {"on_each_member's_sign": {"agree": 2, "disagree": 0}, "on_each_pair's_order": {"agree": 0, "disagree": 0, "too_close_to_tell": 1}, "mean_difference": 0.13, "mean_absolute_difference_as_percent_of_the_mean_size": 17.0, "mean_absolute_difference_in_changes_between_members_as_percent_of_their_mean_size": 0.0}, "rev-vdW-DF2 against r²SCAN+rVV10": {"on_each_member's_sign": {"agree": 2, "disagree": 0}, "on_each_pair's_order": {"agree": 0, "disagree": 0, "too_close_to_tell": 1}, "mean_difference": -0.205, "mean_absolute_difference_as_percent_of_the_mean_size": 26.8, "mean_absolute_difference_in_changes_between_members_as_percent_of_their_mean_size": 33.3}, "CCSD(T) on a cluster against r²SCAN+rVV10": {"on_each_member's_sign": {"agree": 2, "disagree": 0}, "on_each_pair's_order": {"agree": 0, "disagree": 0, "too_close_to_tell": 1}, "mean_difference": 0.055, "mean_absolute_difference_as_percent_of_the_mean_size": 7.2, "mean_absolute_difference_in_changes_between_members_as_percent_of_their_mean_size": 33.3}, "RPBE against r²SCAN+rVV10": {"on_each_member's_sign": {"agree": 2, "disagree": 0}, "on_each_pair's_order": {"agree": 0, "disagree": 0, "too_close_to_tell": 1}, "mean_difference": -0.515, "mean_absolute_difference_as_percent_of_the_mean_size": 67.3, "mean_absolute_difference_in_changes_between_members_as_percent_of_their_mean_size": 300.0}, "ωB97M-V on a cluster against r²SCAN+rVV10": {"on_each_member's_sign": {"agree": 2, "disagree": 0}, "on_each_pair's_order": {"agree": 0, "disagree": 0, "too_close_to_tell": 1}, "mean_difference": 0.035, "mean_absolute_difference_as_percent_of_the_mean_size": 4.6, "mean_absolute_difference_in_changes_between_members_as_percent_of_their_mean_size": 33.3}}}]}